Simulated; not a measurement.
{"formula": "Ni3Sn", "space_group": "P6_3/mmc", "property": "lattice thermal conductivity", "of": {"temperature_K": 300}, "method": {"name": "the phonons' Boltzmann equation with three-phonon, four-phonon and isotope scattering but none by electrons, and wave-like tunnelling between branches, on forces from r²SCAN", "program": "The DFT code, phono3py 4.13 and FourPhonon 1.3, with our own scripts for the force constants", "known_error": "In our test on six metals, against the lattice's part in published calculations that have the electrons' scattering, three came within 15% and three were about 2 to 4 times too high, and four carbides and nitrides that we checked for their high values were 4 to 9 times too high."}, "notes": ["The conductivity is a mean over directions, for the perfect lattice as it is at 0 K, whether or not that survives to this temperature.", "The force constants were fitted to the forces in 78 randomly displaced supercells, without the long-range forces of Born charges, which need a gap.", "In r²SCAN the crystal has no gap, or one of under 0.1 eV. Heat that electrons carry, which is most of a good metal's, is left out, and so is their scattering of phonons. In our test, InAs, InSb and black phosphorus, whose calculated gaps are under 0.1 eV, came within 13% of their measured conductivities. Cu, TiC and θ-TaN came within 15% of the lattice's part in published calculations that have that scattering, but W was 4 times as high. Al was about 2 to 3.5 times as high as published even without it. TiN, HfN, TaC and NbC, which were checked for their high values, were 4 to 9 times as high as published lattice parts.", "The strongest bonds set the cubic forces' share, which says little of a loosely held atom.", "The carriers' medians are weighted by the heat that each mode carries, and that of the free path needn't be the product of the other two. These medians follow whichever modes still carry the heat, so more scattering can raise them.", "Branches are counted from the lowest at each wavevector.", "The phonons' mesh has 1,573 wavevectors, and a listed mode's share of the heat is that of all its equivalent wavevectors together. The modes nearest Γ also stand for the longer waves that the mesh misses, so their shares, and those of the lowest frequencies, depend on the mesh.", "Tunnelling between branches is in the conductivity, and is left out of the shares of the heat and of the medians. Tunnelling isn't calculated again for any figure in grains, with one isotope or without four-phonon scattering.", "The grains' walls are taken to scatter every phonon.", "The heat capacity and the diffusivity too are the vibrations' alone.", "The supercells' electrons are smeared by 0.2 eV, which weakens any anomaly that comes from the Fermi surface.", "Wavevectors q are in the reciprocal axes of the conventional cell.", "The values leave out spin–orbit coupling."], "values": {"conductivity_W_per_m_K": 6.7, "conductivity_by_axis_W_per_m_K": {"a": 5.9, "b": 5.9, "c": 8.2}, "isotopically_pure_conductivity_W_per_m_K": 6.9, "conductivity_in_100_nm_grains_W_per_m_K": 5.1, "lattice_thermal_diffusivity_mm2_per_s": 2.2, "isochoric_heat_capacity_MJ_per_m3_K": 3.1, "heat_carriers": {"median_free_path_nm": 12, "median_speed_km_per_s": 2.5, "median_lifetime_ps": 4.5, "percent_of_heat_capacity_that_carries_half_the_heat": 2.5}, "frequency_below_which_heat_is_carried_cm-1": {"50%": 87, "90%": 196}, "percent_of_heat_by_frequency_cm-1": {"0 to 25": 6, "25 to 50": 23, "50 to 75": 14, "75 to 100": 14, "100 to 125": 9, "125 to 150": 8, "150 to 175": 8, "175 to 200": 10, "200 to 225": 6, "over 225": 3}, "percent_of_heat_by_branch": {"1": 16, "2": 18, "3": 26, "4": 3, "5": 3, "6": 2, "7 to 24": 31}, "modes_that_carry_the_most_heat": [{"branch": 3, "at": "q = (1/11, 0, 1/13)", "equivalent_wavevectors": 12, "frequency_cm-1": 48, "speed_km_per_s": 5.2, "lifetime_ps": 24, "percent_of_heat": 4.8}, {"branch": 3, "at": "q = (1/11, 0, 0)", "equivalent_wavevectors": 6, "frequency_cm-1": 36, "speed_km_per_s": 5.4, "lifetime_ps": 32, "percent_of_heat": 4.2}, {"branch": 3, "at": "q = (0, 0, 1/13)", "equivalent_wavevectors": 2, "frequency_cm-1": 35, "speed_km_per_s": 5.7, "lifetime_ps": 62, "percent_of_heat": 3.0}, {"branch": 2, "at": "q = (1/11, 0, 1/13)", "equivalent_wavevectors": 12, "frequency_cm-1": 27, "speed_km_per_s": 3.0, "lifetime_ps": 36, "percent_of_heat": 2.4}, {"branch": 2, "at": "q = (1/11, 0, 0)", "equivalent_wavevectors": 6, "frequency_cm-1": 19, "speed_km_per_s": 2.8, "lifetime_ps": 58, "percent_of_heat": 2.0}, {"branch": 3, "at": "q = (1/11, 1/11, 1/13)", "equivalent_wavevectors": 12, "frequency_cm-1": 68, "speed_km_per_s": 5.0, "lifetime_ps": 12, "percent_of_heat": 1.8}, {"branch": 1, "at": "q = (1/11, 0, 1/13)", "equivalent_wavevectors": 12, "frequency_cm-1": 24, "speed_km_per_s": 2.6, "lifetime_ps": 32, "percent_of_heat": 1.7}, {"branch": 1, "at": "q = (1/11, 0, 0)", "equivalent_wavevectors": 6, "frequency_cm-1": 16, "speed_km_per_s": 2.4, "lifetime_ps": 56, "percent_of_heat": 1.5}], "heat_capacity_weighted_anharmonic_linewidth_percent_of_frequency": 1.4, "cubic_forces_at_classical_thermal_displacements_percent_of_harmonic": 17, "four_phonon_percent_of_heat_carrying_phonons_scattering": 9, "tunnelling_percent_of_conductivity": 4}, "structure": {"cell": {"a": 5.245, "c": 4.207}, "sites": [["Ni", "6h", 0.8406, 0.6812, 0.25], ["Sn", "2c", "1/3", "2/3", 0.25]], "relaxed_in": "r²SCAN", "starting_structure": "a measured one from the Crystallography Open Database"}, "ground_state": {"method": "r²SCAN", "program": "dft", "energy_above_hull_meV_per_atom": 8, "magnetic_order": "none"}, "notes_on_the_results": {"notes": ["The conductivity would be 10% higher without four-phonon scattering, and 2% lower in the relaxation-time approximation.", "Our own correction for the longest sound waves, which phono3py's mesh samples poorly, gives 9% of the conductivity.", "A separate calculation of its harmonic spectrum, by frozen waves, found no imaginary mode at its own wavevectors."]}, "run_times": {"this_property": ["Drawing of randomly displaced supercells: 1 s on 4 vCPUs (AMD EPYC).", "r²SCAN single point, 82 runs: from 15 s (24 atoms, 60 k-points) to 66 s (40 atoms, 80 k-points) on 16 vCPUs, summing to 44 min.", "phono3py and FourPhonon, phonon Boltzmann transport with three-phonon scattering and randomly sampled four-phonon processes, after a fit of force constants to given forces (8 atoms, 1,573 three-phonon q-points): 2.8 min on 16 vCPUs (Intel Xeon).", "Together these used 13 vCPU-hours."]}}